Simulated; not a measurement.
{"formula": "Ba4Zr3TiO12", "space_group": "I4mm", "property": "spontaneous polarisation and its reversal", "method": {"name": "r²SCAN, by the Berry phase along a path from a relaxed non-polar structure, at 0 K", "program": "The DFT code, with our own scripts for that structure, the path, the branch and the barrier", "known_error": "In our tests on 22 ferroelectric phases, the polarisation at 0 K was typically 28% from the one measured at finite temperature and usually too high, by half or more in all five with barriers under 5 meV per atom. At worst it was 6.6 times the measured one in SrBi₂Ta₂O₉ and 3.5 times in Sn₂P₂S₆, or 1.9 and 2.3 times other published values, which we took up only after seeing those misses. No measurement tests the barrier or the field."}, "notes": ["The polarisation is the change from the reference, a non-polar structure halfway to the reversed crystal, on the one branch that the Berry phase follows over 5 points of a path from there to the crystal, which are interpolated and not relaxed. It is the charge that this route carries, and one that moves other atoms, or turns whole molecules, can give another size or the opposite sign.", "The reference was relaxed with its symmetry held, and is given with its own axes, origin and order of sites.", "The shifts of the crystal's sites run from the reference to the crystal, and are measured from the mean of the O atoms.", "The remaining notes are on the crystal's structure and ground state.", "In a wide-gap oxide of Ti, V, Nb, Ta, Mo or W, the gap in r²SCAN is typically 0 to 15% below the measured edge of absorption, by our tests."], "caution": "Some of these results are doubtful; see the notes after them.", "structure": {"cell": {"a": 8.302, "c": 8.323}, "sites": [["Ba", "8c", 0.2495, 0.2495, 0], ["Zr", "2a", 0, 0, 0.2465], ["Zr", "4b", 0, 0.5, 0.2521], ["Ti", "2a", 0, 0, 0.7446], ["O", "2a", 0, 0, -0.0012], ["O", "2a", 0, 0, 0.5141], ["O", "4b", 0, 0.5, 0.0032], ["O", "8d", 0.2421, 0, 0.7533], ["O", "8d", 0.25, 0, 0.2558]], "relaxed_in": "r²SCAN", "starting_structure": "an ordered model of a disordered alloy, made by putting other elements into a structure from the Materials Project or the Crystallography Open Database and relaxing it with the learned potential PET-OMat"}, "values": {"spontaneous_polarisation_μC_per_cm2": 9.3, "switching_barrier_upper_bound_meV_per_atom": 0.1, "polar_well_depth_upper_bound_meV_per_atom": 0.1, "ideal_switching_field_upper_bound_MV_per_cm": null, "its_components_along_the_axes_μC_per_cm2": {"c": -9.3}, "quanta_between_branches_μC_per_cm2": {"c": 46.5}, "shifts_along_the_polarisation_Å": {"Ba": 0.04, "Zr1": 0.07, "Zr2": 0.02, "Ti": 0.08, "O1": -0.02, "O2": -0.01, "O3": 0.01, "O4": 0.01, "O5": -0.01}, "reference_band_gap_eV": 3.09, "reference_energy_above_the_crystal_meV_per_atom": 0.1, "reference_structure": {"space_group": "Im-3m", "cell": {"a": 8.305}, "sites": [["Ba", "8c", 0.25, 0.25, 0.25], ["Zr", "6b", 0, 0.5, 0.5], ["Ti", "2a", 0, 0, 0], ["O", "12d", 0.25, 0, 0.5], ["O", "12e", 0.2421, 0, 0]]}}, "ground_state": {"method": "r²SCAN", "program": "dft", "energy_above_hull_meV_per_atom": 10, "magnetic_order": "none"}, "notes_on_the_results": {"notes": ["The energy hardly changes along the path, so the calculation can't tell whether the crystal is polar at all.", "No switching field is given, since that needs a clear barrier, and a polarisation that is sizeable and grows steadily all along the path.", "The path has a gap at every point that was calculated."]}, "run_times": {"this_property": ["r²SCAN relaxation (20 atoms, 32 k-points, 5 steps): 16 s on 4 vCPUs (AMD EPYC).", "r²SCAN single point (20 atoms, 6×6×6 k-mesh): 13 s on 4 vCPUs (AMD EPYC).", "r²SCAN single point with band energies, 2 runs (20 atoms, 32 k-points): 9 s (bands at 4 k-points) and 16 s (bands at 19 k-points) on 4 vCPUs (AMD EPYC).", "r²SCAN single point with Berry-phase polarisation, 5 runs (20 atoms, 4×4×4 k-mesh): 29 to 47 s each on 4 vCPUs (AMD EPYC), summing to 3.3 min.", "Together these used 17 vCPU-minutes."]}}